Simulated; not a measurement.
{"formula": "Tl5Rh2Cl12", "space_group": "C2/m", "property": "magnetic ground state among collinear orders", "method": {"name": "r²SCAN+rVV10", "program": "dft", "known_error": "On oxides and halides that come out as metals without a U in our tests, it told rightly whether a magnet has a net moment or is an antiferromagnet in 25 of 44, and gave moments to 32 of 38 that have no magnetic order. Its competing phases and elements may have used any of our builds. Put on one zero, their energies agreed within 0.13 meV per atom in nine of ten, but about one magnetic run in fifty ended in another state."}, "notes": ["The moments are spins alone, and a site's is that within a sphere whose radius is about 0.4 of its atom's shortest bond.", "A label such as Tl1 counts that element's sites, in the structure's order.", "The crystal's structure is within 0.1 Å of space group Immm.", "Without a U, r²SCAN+rVV10 can turn an insulating oxide or halide with moments into a metal.", "r²SCAN+rVV10 can give a metal moments that are too large, or that the real one lacks, and can choose the wrong order."], "caution": "Some of these results are doubtful; see the notes after them.", "values": {"magnetic_order": "antiferromagnetic", "kind_of_order_is_decided_in_this_method": false, "net_moment_μB_per_formula_unit": 0.0, "site_moments_μB": {"Tl1": [0.11, -0.11], "Rh": [0.18, -0.18], "Cl4": [0.06, -0.06]}, "with_spin_orbit": {"sizes_of_spin_moments_μB": {"Rh": 0.18}}, "without_it_on_the_same_k_points": {"sizes_of_spin_moments_μB": {"Rh": 0.18}}, "list_of_orders": [{"order": "the ground state's order (spins opposed in none of the Rh–Rh pairs at 3.55 Å, none at 8.65 Å and all at 8.74 Å)", "energy_meV_per_magnetic_atom": -1.6}, {"order": "parallel spins", "energy_meV_per_magnetic_atom": 0}, {"order": "spins opposed in none of the Rh–Rh pairs at 3.55 Å, all at 8.65 Å and half at 8.74 Å", "energy_meV_per_magnetic_atom": 4.4}, {"order": "spins opposed in all of the Rh–Rh pairs at 3.55 Å, none at 8.65 Å and half at 8.74 Å", "energy_meV_per_magnetic_atom": 4.8}]}, "structure": {"cell": {"a": 17.502, "b": 7.309, "c": 8.66, "beta": 119.58}, "sites": [["Tl", "2a", 0, 0, 0], ["Tl", "4i", 0.2641, 0, 0.0086], ["Tl", "4i", 0.2667, 0, 0.5259], ["Rh", "4h", 0, 0.2568, 0.5], ["Cl", "4i", -0.0001, 0, 0.675], ["Cl", "4i", 0.5001, 0, 0.3171], ["Cl", "8j", 0.1529, 0.2519, 0.6528], ["Cl", "8j", 0.1282, 0.2453, 0.1271]], "relaxed_in": "r²SCAN+rVV10", "starting_structure": "a calculated one from the Alexandria database"}, "ground_state": {"method": "r²SCAN+rVV10", "program": "dft", "energy_above_hull_meV_per_atom": 84}, "notes_on_the_results": {"notes": ["The values with spin–orbit coupling rest on a further run, with no atom moved and the spins started along c. All the others leave it out. A first run with the coupling lost most or all of the spin moments, or their order, so the values with it are from a repeat, which started from larger moments and ended lower in energy.", "By their coarse meshes of k-points, the list's energies can be several meV off.", "The crystal's relaxation moved far from the starting structure.", "The magnetic order is undecided, since the lowest states are too close to rank with confidence. One of them has a net moment of 0.9 μB per formula unit, and the values are for another. Spins are parallel out to 8.66 Å, and opposed in all of the Rh–Rh pairs at 8.76 Å and in none at 9.36 Å. The spins form alternating (100) layers, 7.6 Å apart.", "This is the lowest state found from 16 collinear starts. The list's distances and energies, per Rh, are from rougher runs with fewer k-points, on the structure relaxed from parallel spins. With the two compared states relaxed and with the full k-points, this state lies 0.8 meV per Rh below parallel spins. The list leaves out further states, from +7.2 up."]}}